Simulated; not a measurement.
{"formula": "PaTaVO6", "space_group": "P-31c", "property": "electric field gradients and quadrupole couplings", "method": {"name": "r²SCAN+U (U = 1 eV on V)", "program": "dft", "known_error": "In our tests on 74 crystals, none a known magnet or with a U, 83 quadrupole couplings lay typically 10% from the measured ones, but small ones can be far off, and in four salts with nearly degenerate d orbitals Fe's Mössbauer splittings were mostly 1.6 to 3 times too large."}, "notes": ["The gradients are for atoms at rest. Vzz is the tensor's principal value of largest size. A coupling is the size of eQVzz/h, for the isotope's tabulated quadrupole moment Q (Stone, IAEA, INDC(NDS)-0833, 2021).", "Spin–orbit coupling is left out, which can move the gradients at and beside Pa and Ta. In our tests it moved some heavy elements' by next to nothing, and Bi's in Bi₂Se₃ by over half.", "The gradients are those of the magnetic state, whose order, uneven filling of the orbitals or slight distortion can give a site a gradient or an asymmetry that the structure's symmetry forbids. Where it makes a site's atoms differ, the largest is given. An NQR line leaves out the hyperfine field of that order, which would split it.", "The remaining notes are on the crystal's structure and ground state.", "Few compounds of Pa have been made, so a missing competing phase is likelier than usual.", "In our tests on oxides, the gap in r²SCAN with a U missed measured ones by 0.5 eV on average, and was about as often too wide as too narrow.", "r²SCAN+U can choose the wrong magnetic order, or give one to a crystal that really has none."], "caution": "Some of these results are doubtful; see the notes after them.", "structure": {"cell": {"a": 5.535, "c": 8.711}, "sites": [["Pa", "2c", "1/3", "2/3", 0.25], ["Ta", "2d", "2/3", "1/3", 0.25], ["V", "2b", 0, 0, 0], ["O", "12i", 0.0265, 0.3594, 0.6309]], "relaxed_in": "r²SCAN+U (U = 1 eV on V)", "starting_structure": "a calculated one from the Alexandria database"}, "values": {"sites": {"Pa": {"Vzz_1e21_V_per_m2": null}, "Ta": {"Vzz_1e21_V_per_m2": 19.7, "asymmetry": 0.0, "isotope": "181Ta", "quadrupole_coupling_size_MHz": 1510, "highest_NQR_line_MHz": 324}, "V": {"Vzz_1e21_V_per_m2": 0.63, "asymmetry": 0.0, "Vzz_axis": "along c", "isotope": "51V", "quadrupole_coupling_size_MHz": 0.79, "highest_NQR_line_MHz": 0.169}, "O": {"Vzz_1e21_V_per_m2": 2.63, "asymmetry": 0.9, "isotope": "17O", "quadrupole_coupling_size_MHz": 1.63, "highest_NQR_line_MHz": 0.438}}}, "ground_state": {"method": "r²SCAN+U", "program": "dft", "energy_above_hull_meV_per_atom": 160, "magnetic_order": "antiferromagnetic"}, "notes_on_the_results": {"notes": ["In 10²¹ V/m², Vzz comes out as +66.4 (asymmetry 0.00) at Pa. That isn't given as a value, since the f shell may be partly filled, and this calculation can't be relied on for which of its orbitals are filled.", "By Löwdin's projections, V's d orbitals hold 3.44 electrons, and dxy + dx²−y² − (dxz + dyz)/2 − dz² is −0.08, with z along the axis of Vzz. These counts move charge from anions to cations, so they compare only between sites with like neighbours, and to about 0.03 electron. A positive imbalance makes Vzz more positive, but uneven p orbitals, which aren't counted, often outweigh it.", "Where the asymmetry is near 1, Vzz's sign and axis say little."]}, "run_times": {"this_property": ["r²SCAN+U single point with electric field gradients (18 atoms, 245 k-points, spin-polarised): 34 s on 16 vCPUs (Intel Xeon).", "r²SCAN+U single point (18 atoms, 245 k-points, spin-polarised): 24 s on 16 vCPUs (Intel Xeon).", "Together these used 15 vCPU-minutes."]}}